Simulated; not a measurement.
{"formula": "AgPb2IBr4", "space_group": "C2/m", "property": "band gap", "method": {"name": "HSE06, without phonons or spin–orbit coupling, but for the values that name the coupling", "program": "dft", "known_error": "In our tests on ten halides of Tl or Pb, HSE06 without spin–orbit coupling missed the measured gap by 0.3 eV on average, either way."}, "notes": ["HSE06's band edges were sought on its k-mesh, at points where the ground state's bands lie at or near their edges, and where its own levels pointed to a narrower gap. So a place that symmetry doesn't fix is usually taken from those bands, and is only rough.", "The change that spin–orbit coupling makes to the gap is from HSE06 made self-consistent with it.", "In our tests on five halides of Tl or Pb, HSE06's gap with the coupling was 0.4 to 1.0 eV narrower than the measured one.", "Coordinates of k are in the reciprocal axes of the conventional cell."], "caution": "The crystal's structure or ground state is in some doubt; see the notes after the results.", "structure": {"cell": {"a": 13.337, "b": 4.263, "c": 9.236, "beta": 113.01}, "sites": [["Ag", "2a", 0, 0, 0], ["Pb", "4i", 0.1883, 0, 0.728], ["I", "2d", 0, 0.5, 0.5], ["Br", "4i", 0.1663, 0, 0.309], ["Br", "4i", 0.3745, 0, 0.0575]], "relaxed_in": "r²SCAN+rVV10", "starting_structure": "a calculated one from the Alexandria database"}, "values": {"band_gap_eV": 3.26, "gap_type": "indirect", "valence_top_at": "zone-boundary point k = (0, 0, 0.5)", "conduction_bottom_at": "near k = (0.47, 0, −0.41)", "least_direct_gap_eV": 3.38, "least_direct_gap_at": "zone-boundary point k = (0, 0, 0.5)", "band_gap_with_spin_orbit_eV": 2.44, "least_direct_gap_with_spin_orbit_eV": 2.56}, "ground_state": {"method": "r²SCAN+rVV10", "program": "dft", "energy_above_hull_meV_per_atom": 29, "band_gap_eV": 2.74, "band_gap_with_spin_orbit_eV": 2.0, "magnetic_order": "none"}, "notes_on_the_results": {"notes": ["At their nearest, the two edges' k-points lie 0.27 Å⁻¹ apart.", "The remaining notes are on the crystal's structure and ground state.", "The crystal's relaxation moved far from the starting structure."]}, "run_times": {"this_property": ["HSE06 single point with band energies, 2 runs (8 atoms): 8 s (20 k-points, bands at 3 k-points) and 20 s (36 k-points, bands at 7 k-points) on 16 vCPUs (Intel Xeon).", "HSE06+SOC single point with band energies (8 atoms, 20 k-points, bands at 3 k-points): 66 s on 16 vCPUs (Intel Xeon).", "Together these used 25 vCPU-minutes."]}}